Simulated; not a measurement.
{"formula": "CoIrZnGe", "space_group": "F-43m", "property": "magnetic ground state among collinear orders", "method": {"name": "r²SCAN", "program": "dft", "known_error": "On metals of V to Ni other than oxides and halides in our tests, it told rightly whether a magnet has a net moment or is an antiferromagnet in 82 of 96, made strong magnets' net moments 14% too large on average, and gave moments to 13 of 22 that have no magnetic order. Its competing phases and elements may have used any of our builds. Put on one zero, their energies agreed within 0.13 meV per atom in nine of ten, but about one magnetic run in fifty ended in another state."}, "notes": ["The moments are spins alone, and a site's is that within a sphere whose radius is about 0.4 of its atom's shortest bond.", "The values with spin–orbit coupling rest on a further run, with no atom moved and the spins started along c. All the others leave it out.", "r²SCAN puts the magnetic metals Cr, Fe and Co too low in energy beside many of their compounds, so one that has been made can seem unstable, most of all where that element is among its competing phases.", "Plain r²SCAN's moments in the antiferromagnetic metals that we tested were about right where the measured ones are large, but 1 to 2 μB too high where those are about 2 μB or less. Plain r²SCAN also gives moments, small or large, to many metals that have no magnetic order."], "caution": "Some of these results are doubtful; see the notes after them.", "values": {"magnetic_order": "antiferromagnetic", "kind_of_order_is_decided_in_this_method": true, "net_moment_μB_per_formula_unit": 0.0, "site_moments_μB": {"Co": [1.3, -1.3]}, "with_spin_orbit": {"sizes_of_spin_moments_μB": {"Co": 1.29}}, "without_it_on_the_same_k_points": {"sizes_of_spin_moments_μB": {"Co": 1.3}}, "list_of_orders": [{"order": "the ground state's order (spins opposed in 2/3 of the Co–Co pairs at 4.19 Å and none at 5.92 Å)", "energy_meV_per_magnetic_atom": -89}, {"order": "spins opposed in 2/3 of the Co–Co pairs at 4.19 Å and 1/3 at 5.92 Å", "energy_meV_per_magnetic_atom": -84}, {"order": "parallel spins", "energy_meV_per_magnetic_atom": 0}, {"order": "spins opposed in half of the Co–Co pairs at 4.19 Å and all at 5.92 Å", "energy_meV_per_magnetic_atom": 51}]}, "structure": {"cell": {"a": 5.92}, "sites": [["Co", "4a", 0, 0, 0], ["Ir", "4b", 0.5, 0.5, 0.5], ["Zn", "4c", 0.25, 0.25, 0.25], ["Ge", "4d", 0.75, 0.75, 0.75]], "relaxed_in": "r²SCAN", "starting_structure": "a calculated one from the Open Quantum Materials Database"}, "ground_state": {"method": "r²SCAN", "program": "dft", "energy_above_hull_meV_per_atom": 96}, "notes_on_the_results": {"notes": ["By their coarse meshes of k-points, the list's energies can be several meV off.", "Spins are opposed in 2/3 of the Co–Co pairs at 4.19 Å and in none at 5.92 Å. The spins form alternating (100) layers, 3.0 Å apart.", "This is the lowest state found from five collinear starts. The list's distances and energies, per Co, are from rougher runs with fewer k-points, on the structure relaxed from parallel spins. With the full k-points, and relaxed only where that promised a gain, this state lies 90 meV per Co below parallel spins. Relaxing this order promised next to no gain, so its structure is the one to which the parallel start relaxed. The list leaves out the state without moments, which lies at +153."]}}